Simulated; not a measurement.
{"formula": "Hf2ZnGe2", "space_group": "C2/m", "property": "orbital make-up of the electronic states", "method": {"name": "r²SCAN, with Löwdin's projections of the states", "program": "our DFT code", "known_error": "In our tests on 61 crystals, our DFT code and VASP agreed within 0.05 eV on a centre and 1 point on a share nine times in ten, but another choice of orbitals often changes a share by 10 to 60% of itself, and typically moves a centre by 0.1 eV, or by 0.3 for an early metal's d and 0.7 for a metal's p."}, "notes": ["Our DFT code projects the states on free atoms' orbitals, made orthogonal by Löwdin's method, and our own script averages over energy, so counts and shares are approximate.", "A shell's centre is the mean energy of the middle 80% of its filled states, over all its element's atoms, and its marks are the means around their 10% and 90% points. Its count includes its share of the bonds, so a formally empty shell has one too.", "In our tests against measurement (in arXiv:1505.05245 and arXiv:2007.11150), r²SCAN put the d states of Zn and Cd 1.6 to 3.2 eV too high.", "Energies are from the Fermi level, and states are counted down to −17 eV. A shell may have gaps between its marks, so its centre is a mean and needn't be a level. Weight in a distant band can pull a mark far out, and the centre too.", "Densities of states are of both spins, and are converged to about 5%, except beside narrow peaks and in dips. Those at the Fermi level are averaged over about 0.1 eV, so beside a steep edge they take in its tail.", "The rest of the states lies in shells that aren't named, such as most elements' outer s, or in no orbital, as between the atoms. Most metals' empty p shells aren't projected on, so their neighbours' counts and shares take in part of that weight.", "These states are calculated without spin–orbit coupling, which would split Hf 5d."], "structure": {"cell": {"a": 10.269, "b": 3.87, "c": 9.663, "beta": 115.87}, "sites": [["Hf", "4i", 0.0159, 0, 0.1781], ["Hf", "4i", 0.1913, 0, 0.608], ["Zn", "4i", 0.3001, 0, 0.1738], ["Ge", "4i", 0.3583, 0, 0.9388], ["Ge", "4i", 0.4569, 0, 0.6058]], "relaxed_in": "r²SCAN", "starting_structure": "a calculated one from the Alexandria database"}, "values": {"filled_shells": {"Hf 5d": {"electrons_per_atom": 3.3, "centre_eV": -2.76, "lower_mark_eV": -7.8, "upper_mark_eV": -0.7}, "Zn 3d": {"electrons_per_atom": 9.9, "centre_eV": -8.39, "lower_mark_eV": -8.7, "upper_mark_eV": -8.0}, "Ge 4s": {"electrons_per_atom": 1.3, "centre_eV": -9.9, "lower_mark_eV": -12.0, "upper_mark_eV": -4.9}, "Ge 4p": {"electrons_per_atom": 3.2, "centre_eV": -4.15, "lower_mark_eV": -8.0, "upper_mark_eV": -1.8}}, "states_at_the_fermi_level_per_eV_per_atom": 0.21, "mean_states_per_eV_per_atom_in_ranges_from_the_fermi_level": {"−1.5 to 0 eV": 0.36, "−0.3 to 0 eV": 0.18, "0 to 0.3 eV": 0.28, "0 to 1.5 eV": 0.46}, "shares_at_the_fermi_level_percent": {"Hf 5d": 79, "Ge 4p": 10, "Ge 4s": 2, "Zn 3d": 1, "the rest": 8}, "states_at_the_fermi_level_per_eV_per_atom_of_its_element": {"Hf 5d": 0.42, "Zn 3d": 0.008, "Ge 4s": 0.012, "Ge 4p": 0.055}}, "ground_state": {"method": "r²SCAN", "program": "our DFT code", "energy_above_hull_meV_per_atom": 48, "magnetic_order": "none"}, "notes_on_the_results": {"notes": ["Within 1.5 eV of the Fermi level the density of states, per eV and atom and averaged over about 0.1 eV, is highest (0.65) at +1.30 eV. Within 1.5 eV of the Fermi level it is lowest (0.16) at −0.10 eV."]}, "run_times": {"this_property": ["Our DFT code, r²SCAN single point with density of states (10 atoms, 10×10×10 k-mesh, 19×19×19 k-mesh for the density of states): 2.5 min on 16 vCPUs (AMD EPYC)."]}}